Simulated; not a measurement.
{"formula": "Ba4Nb2O9", "space_group": "P6_3/m", "property": "Seebeck coefficient against doping and temperature", "of": {"carriers": "holes"}, "method": {"name": "Boltzmann equation at a constant relaxation time, on HSE06's bands with spin–orbit coupling, as our own script fitted them to its levels and r²SCAN's", "program": "The DFT code and BoltzTraP2 26.3.1", "known_error": "In our only tests with gaps over 1 eV in r²SCAN, on three oxides and TiCoSb, whose gaps reach 2.2 eV, it fell short of all 14 measured coefficients, typically by a third. Our checks add no k-points between the lines that a note describes, so a value can occasionally be off by several times what they show, above all where many bands cross near an edge, as in a supercell."}, "notes": ["Each mass is that of one parabolic band with as many holes and the same conductivity or Seebeck coefficient.", "The values without an axis are for grains of all orientations side by side.", "While one sign of carrier conducts, the coefficient depends on how the relaxation time changes with energy, and not on its length. The second set of values has scattering in proportion to the density of states, which in doped crystals missed measurements by more, nearly always falling short, and sometimes had the wrong sign.", "Doping only moves the Fermi level in the static crystal's bands, which is crude at 10²¹ per cm³. Phonon drag and polarons are left out, and whether the crystal can be so doped or so heated isn't calculated.", "The remaining notes are on the crystal's structure and ground state.", "In a wide-gap oxide of Ti, V, Nb, Ta, Mo or W, the gap in r²SCAN is typically 0 to 15% below the measured edge of absorption, by our tests."], "caution": "Some of these results are doubtful; see the notes after them.", "values": {"net_doping_per_cm3": [1e+18, 1e+19, 1e+20, 1e+21], "seebeck_coefficient_microvolt_per_K": {"300 K": [745, 547, 349, 155], "600 K": [802, 604, 406, 207], "900 K": [833, 634, 436, 237]}, "seebeck_coefficient_with_scattering_by_density_of_states_microvolt_per_K": {"300 K": [710, 511, 314, 133], "600 K": [791, 592, 394, 200], "900 K": [827, 629, 430, 233]}, "seebeck_coefficient_by_axis_microvolt_per_K": {"a": {"300 K": [750, 552, 354, 161], "600 K": [809, 610, 412, 214], "900 K": [838, 640, 442, 243]}, "c": {"300 K": [732, 534, 336, 141], "600 K": [null, null, null, null], "900 K": [null, null, null, null]}}, "conductivity_over_relaxation_time_1e18_per_ohm_m_s": {"300 K": [0.0052, 0.052, 0.51, 4.4], "600 K": [0.0034, 0.034, 0.33, 3.1], "900 K": [0.0026, 0.026, 0.25, 2.4]}, "conductivity_over_relaxation_time_by_axis_1e18_per_ohm_m_s": {"a": {"300 K": [0.0055, 0.055, 0.54, 4.7], "600 K": [0.0037, 0.037, 0.37, 3.4], "900 K": [0.0029, 0.029, 0.29, 2.7]}, "c": {"300 K": [0.0048, 0.048, 0.47, 3.8], "600 K": [null, null, null, null], "900 K": [null, null, null, null]}}, "fermi_level_below_the_valence_band_top_eV": {"300 K": [-0.17, -0.12, -0.05, 0.01], "600 K": [-0.4, -0.28, -0.16, -0.03], "900 K": [-0.64, -0.46, -0.28, -0.09]}, "conductivity_mass_in_electron_masses": {"300 K": [5.4, 5.4, 5.5, 6.4], "600 K": [8.4, 8.4, 8.5, 9.2], "900 K": [11, 11, 11, 12]}, "seebeck_mass_in_electron_masses": {"300 K": [7.0, 7.0, 7.0, 6.4], "600 K": [5.5, 5.5, 5.4, 5.1], "900 K": [4.6, 4.6, 4.6, 4.4]}, "highest_power_factor_over_relaxation_time_1e10_W_per_m_K2_s": {"300 K": 11, "600 K": 13, "900 K": 13}, "doping_at_that_power_factor_per_cm3": {"300 K": 7e+20, "600 K": 1e+21, "900 K": 1e+21}, "seebeck_coefficient_at_that_power_factor_microvolt_per_K": {"300 K": 187, "600 K": 207, "900 K": 237}, "gap_of_these_bands_eV": 5.15}, "structure": {"cell": {"a": 6.089, "c": 16.547}, "sites": [["Ba", "2a", 0, 0, 0.25], ["Ba", "2b", 0, 0, 0], ["Ba", "4f", "1/3", "2/3", 0.1351], ["Nb", "4f", "1/3", "2/3", 0.6591], ["O", "6h", 0.4733, 0.0431, 0.25], ["O", "12i", 0.1101, 0.3553, 0.6088]], "relaxed_in": "r²SCAN", "starting_structure": "a calculated one from the Materials Project"}, "ground_state": {"method": "r²SCAN", "program": "dft", "energy_above_hull_meV_per_atom": 0, "magnetic_order": "none"}, "notes_on_the_results": {"notes": ["The holes are so heavy that they may hop rather than move in bands, which the calculation assumes.", "The bands are r²SCAN's, corrected by a fit to HSE06's own levels at 33 k-points. Near the edges the fit misses a point that is left out of it by about 4 meV, on average.", "The bands have a gap of 5.15 eV, against a gap of 4.12 eV in r²SCAN with spin–orbit coupling.", "The sums count the calculated bands' states within 1.2 eV of the band edges, with BoltzTraP2's limit on the Fermi function's argument (fd._FD_XMAX) set to 60. For the second set, our script finds the mean squared velocity at each energy in bins of 0.005 meV, on up to eight randomly shifted k-meshes.", "BoltzTraP2 interpolated the bands from 98 k-points that symmetry leaves distinct, and misses further points near the edges by about 3 meV. The crystal's lattice planes lie up to 16.5 Å apart, so each k-point near a band edge was put on a line of 12 across the zone, at right angles to those planes. As a check, the sums were repeated with lines of half as many, and with a Fourier series that is smoother from one line to the next, each time with other random shifts. That changes the given tables of Seebeck coefficients and conductivities by 4% or less, with a coefficient's size taken as at least 86 μV/K and at most 500. Any that it changes by over 5%, or doesn't give, is null, as is an axis's coefficient wherever its conductivity is. So is any mass or power factor that rests on one, or itself changes by over 10%, or whose best doping isn't settled.", "The highest power factor is sought among the dopings of 10¹⁷ to 10²¹ per cm³ that give the coefficient the carriers' own sign, and leave the Fermi level within 0.5 eV of the gap. At 600 and 900 K it is still rising at one of those limits."]}, "run_times": {"this_property": ["r²SCAN+SOC single point with band energies, 7 runs (30 atoms, 32 k-points): from 19 s (bands at 3 k-points) to 3.4 min (bands at 34 k-points) on 16 vCPUs, summing to 8.3 min.", "Gaussian-process model of a hybrid's correction to the bands, 3 runs: 1 to 2 s each on 4 vCPUs (AMD EPYC), summing to 4 s.", "HSE06+SOC single point with band energies, 5 runs (30 atoms, 9 k-points, bands at 6 k-points, light settings): 1.9 to 4.3 min each on 32 vCPUs (AMD EPYC), summing to 12 min.", "BoltzTraP2, band interpolation and Boltzmann transport, 3 runs (30 atoms, 36 bands): from 33 s to 43 s (both of those: 98 irreducible k-points) on 4 vCPUs (Intel Xeon), summing to 1.9 min.", "Together these used 9.0 vCPU-hours."]}}